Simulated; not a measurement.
{"formula": "LiPu2Br6", "space_group": "P-31m", "property": "plasma frequency and Fermi velocity", "method": {"name": "r²SCAN+rVV10", "program": "The DFT code and BoltzTraP2 26.3.1", "known_error": "In our tests on 28 metals, its plasma frequencies missed the measured ones by 13% in the median and were mostly too high, most of all in the magnets Fe and FeSn, at 1.7 and 2.6 times the measured."}, "notes": ["BoltzTraP2 interpolated the bands from 553 irreducible k-points. The sums over the Fermi surface are at 300 K, without spin–orbit coupling, averaged over magnetic domains. The plasma frequency is Drude's, unscreened. All electrons are taken to have one mean free path λ, which isn't calculated. Correlations that make electrons heavier are left out.", "In reality an actinide's 5f bands are much changed by spin–orbit coupling and by correlation, which are left out, so these figures are only a rough guide wherever those bands reach the Fermi level.", "These are the figures of the magnetic order that is given, and can change much with that order.", "The remaining notes are on the crystal's structure and ground state.", "A partly filled 5f shell has several states in r²SCAN, and a calculation can end in one that is up to 0.1 eV per atom above the lowest, with another gap and another ranking of the magnetic orders. In our tests, r²SCAN's volumes for metals with moments on plutonium ran from 6% too small to 10% too large. In our tests, r²SCAN put plutonium's dihalides, Pu₂Cl₅ and Pu₂Br₅ 50 to 150 meV per atom below mixtures of the metal and the trihalide. That is doubtful, since a study of the phase diagram of Pu and PuCl₃ found no lower chloride (Los Alamos report LADC-5728).", "The ground state's moments on plutonium are the spins alone, without the orbital moments that spin–orbit coupling brings. The real moments on plutonium, and their order, may be quite different, and in many such metals they vanish.", "DFT can miss strong correlation in the 5f bands of plutonium, so the real states at the Fermi level may be quite different.", "Without a U, r²SCAN+rVV10 can turn an insulating oxide or halide with moments into a metal.", "r²SCAN+rVV10 can give a metal moments that are too large, or that the real one lacks, and can choose the wrong order."], "caution": "Some of these results are doubtful; see the notes after them.", "structure": {"cell": {"a": 7.312, "c": 6.232}, "sites": [["Li", "1a", 0, 0, 0], ["Pu", "2c", "1/3", "2/3", 0], ["Br", "6k", 0.319, 0, 0.2499]], "relaxed_in": "r²SCAN+rVV10", "starting_structure": "a calculated one from the Alexandria database"}, "values": {"plasma_frequency_eV": 0.33, "rms_fermi_velocity_1e5_m_per_s": 0.42, "resistivity_times_mean_free_path_1e-16_ohm_m2": 197, "lowest_plasma_frequency_eV": 0.1, "highest_plasma_frequency_eV": 0.4, "resistivity_times_mean_free_path_along_best_axis_1e-16_ohm_m2": 137, "resistivity_times_mean_free_path_along_worst_axis_1e-16_ohm_m2": null, "spin_polarisation_of_current_percent": 100}, "ground_state": {"method": "r²SCAN+rVV10", "program": "dft", "energy_above_hull_meV_per_atom": 37, "magnetic_order": "ferromagnetic", "kind_of_order_is_decided_in_this_method": false}, "notes_on_the_results": {"notes": ["The plasma frequency is 0.40 eV in the ab plane and 0.10 along c, with a root mean square of 0.33.", "The resistivity times λ is 137 × 10⁻¹⁶ Ω m² in the ab plane and 1600 along c, with a harmonic mean of 197. A product of over 999 isn't given as a value, since it is only rough, and the k-mesh's noise can make it far too low.", "The mean plasma frequency is 0.33 eV for the majority spin and 0.00 eV for the minority spin, which add in squares. In these sums the two spins have 0.78 and 0.00 states per eV and atom. With one relaxation time, the current's spin polarisation is 100%, in favour of the majority spin.", "A plasma frequency under 0.2 eV may be mostly the k-mesh's noise.", "The remaining notes are on the crystal's structure and ground state.", "The magnetic order is undecided, since the lowest states are too close to rank with confidence.", "A distortion to a lower symmetry strains the crystal by up to 0.4%, which is averaged out in the structure that is given."]}, "run_times": {"this_property": ["r²SCAN+rVV10 single point with band energies, 5 runs (9 atoms, 300 k-points, spin-polarised): from 51 s to 2.6 min (both of those: bands at 320 k-points) on 16 vCPUs, summing to 7.1 min.", "BoltzTraP2, band interpolation and Boltzmann transport, 3 runs (9 atoms, 5 bands): from 2 s (84 irreducible k-points) to 3 s (553 irreducible k-points) on 4 vCPUs (AMD EPYC), summing to 7 s.", "Together these used 1.9 vCPU-hours."]}}